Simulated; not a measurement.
{"material": "amorphous Si₆₂B₂₂C₁₀N₆ at 2.080 g/cm³", "nominal_atomic_percent": {"B": 22.0, "C": 10.0, "N": 6.0, "Si": 62.0}, "how_its_cells_were_made": "Learned potentials (NEPs) cooled 6 melts of about 100 atoms (starting temperature 2900 to 3600 K) at 6.4 to 7.8 K/ps, at the stated density. Of several coolings of each, the amorphous one of lowest energy was annealed by the learned potential PET-MAD. The amorphous ones were 2 from NEP89 and 4 from the NEP fitted to PBEsol. VASP, in r²SCAN+rVV10 without spin, then relaxed each glass's atoms at 0 K. Springs hindered gas molecules from forming while it was hot. The density is an input. So fast a quench leaves far more dangling bonds than a real film has, and the composition may really crystallise or unmix.", "cells": 6, "density": {"method": "It's an input.", "g_per_cm3": 2.08}, "pressure": {"method": "The static pressure at that density, in r²SCAN+rVV10 by our DFT code.", "known_error": "It was within 1.5 GPa of VASP's in 19 films. It depends on the quench, and isn't a prediction of a deposited film's stress.", "gpa": -4.3}, "thermal_conductivity": {"method": "Calculated by the harmonic theory of Allen and Feldman, in r²SCAN+rVV10 without spin, by our plane-wave PAW DFT code. That relaxed each cell's atoms again at its volume, to 0.003 eV/Å, and found its force constants by perturbation theory, at 500 eV and the k-point (¼, ¼, ¼). They were interpolated to 4×4×4 wavevectors, with the long-ranged forces of the Born charges. Those forces are left out in cells 1, 3, 4, 5 and 6, where the filled and empty levels at that k-point, which may be a defect's, lie within 0.5 eV, and the levels there are smeared by 0.05 eV. A mode's diffusivity sums its couplings to the others by the heat flux, and we gave that sum's delta function a Gaussian's standard deviation of 1.2 to 1.3 meV, which is four spacings of the lower half of the modes. The modes have Bose–Einstein statistics, and the structure is frozen at every temperature. Anharmonicity, the long free paths of sound waves, any electrons' heat and a film's interfaces are left out.", "known_error": "It failed its check, and can read far too low. For 17 films of silicon nitride, silicon and carbon at room temperature, it gave a median 0.7 of the measured value, and 0.4 to 1.0 for eight in ten. It told them apart no better than one constant does. Hydrogenated silicon came out at a third of the measured value, and a bulk diamond-like carbon at under a tenth. Three carbon films read 0.8 to 1.5 at room temperature, and 0.4 to 0.9 at 100 K.", "numerical_tests": "In tests on ten networks' cells, more k-points moved the value at 300 K by 1% or less, and the Born charges' forces by up to 3%. Twice the atoms raised silicon's by 11%. VASP's force constants, with our own sum, agreed within about 1% in one cell.", "cautions": ["Some of these results are doubtful; see the notes after them."], "at_300_k_w_per_m_k": 0.676, "its_standard_error_over_the_cells": 0.01, "by_cell_at_300_k_w_per_m_k": {"1": 0.64, "2": 0.706, "3": 0.651, "4": 0.68, "5": 0.665, "6": 0.713}, "thermal_diffusivity_at_300_k_mm2_per_s": 0.404, "by_temperature_w_per_m_k": {"100 K": 0.371, "150 K": 0.51, "200 K": 0.593, "250 K": 0.644, "300 K": 0.676, "400 K": 0.712, "500 K": 0.731, "600 K": 0.742}, "notes_on_the_results": {"cautions": ["In every cell, halving or doubling the Gaussian changes the value at 100 K by 12 to 16%."]}}, "minimum_thermal_conductivity": {"method": "Cahill and Pohl's formula, for comparison, with the speeds of sound from Voigt's averages of VASP's r²SCAN+rVV10 elastic constants. For those a learned potential proposed how the ions follow a strain.", "known_error": "For 17 films, the value at 300 K was a median 0.75 of the measured one, and 0.55 to 1.5 for eight in ten. It told them apart no better than one constant does.", "longitudinal_and_transverse_speeds_km_per_s": [7.77, 4.66], "at_300_k_w_per_m_k": 1.1, "at_high_temperature_w_per_m_k": 1.4}, "thermodynamics": {"method": "Our harmonic sums over the same r²SCAN+rVV10 modes of our DFT code, at constant volume.", "known_error": "They weren't checked against measurements. They leave out anharmonicity, expansion, the glass transition and the configurational entropy.", "heat_capacity_j_per_g_k": {"100 K": 0.282, "150 K": 0.466, "200 K": 0.612, "250 K": 0.721, "300 K": 0.804, "400 K": 0.914, "500 K": 0.98, "600 K": 1.02}, "vibrational_entropy_at_300_k_j_per_k_and_mole_of_atoms": 16.2, "zero_point_energy_mev_per_atom": 80.6}, "vibrations": {"method": "Our sums over the same harmonic r²SCAN+rVV10 modes and Allen–Feldman diffusivities of our DFT code, with the cells pooled. A participation ratio is 1 where all atoms share a mode's energy equally.", "known_error": "They weren't checked against measurements. In four cells of various glasses, VASP's wavenumbers agreed within about 5 cm⁻¹ (root mean square). So small a cell describes the lowest band poorly, and overstates a localised mode's participation ratio.", "columns": ["per cent of the modes", "their mean diffusivity in mm²/s", "per cent of the conductivity at 300 K", "their mean participation ratio at Γ", "per cent of the infrared intensity at Γ, by the Born charges of cell 2"], "by_wavenumber_per_cm": {"0 to 100": [3.1, 1.529, 16.7, 0.26, 0.7], "100 to 200": [17.2, 0.594, 34.5, 0.41, 1.7], "200 to 300": [15.4, 0.497, 24.0, 0.44, 2.9], "300 to 400": [17.3, 0.328, 15.9, 0.41, 6.7], "400 to 500": [16.4, 0.172, 6.9, 0.32, 6.5], "500 to 600": [8.4, 0.07, 1.2, 0.18, 7.0], "600 to 700": [5.9, 0.036, 0.4, 0.1, 12.2], "700 to 800": [5.4, 0.031, 0.2, 0.08, 10.2], "800 to 900": [3.9, 0.021, 0.1, 0.07, 17.1], "900 to 1000": [2.4, 0.011, 0.0, 0.06, 1.2], "1000 to 1100": [1.5, 0.006, 0.0, 0.05, 4.7], "1100 to 1200": [1.6, 0.004, 0.0, 0.05, 7.7], "1200 to 1300": [0.6, 0.009, 0.0, 0.04, 14.0], "1300 to 1400": [0.3, 0.001, 0.0, 0.03, 3.5], "1400 to 1500": [0.1, 0.001, 0.0, 0.02, 3.9], "1500 to 1600": [0.1, 0.0, 0.0, 0.02, 0.0], "1800 to 1900": [0.1, 0.0, 0.0, 0.02, 0.0]}}, "notes_on_the_results": {"remarks": ["The cells that count have small voids, as 2% of their volume lies over 2.5 Å from any atom."]}, "run_times": ["r²SCAN+rVV10 relaxation, perturbation theory and Allen–Feldman sums in our DFT code, 5 runs (100 atoms): 537 to 618 s each on 16 vCPUs (AMD EPYC).", "r²SCAN+rVV10 relaxation, perturbation theory with a field and Allen–Feldman sums in our DFT code (100 atoms): 844 s on 16 vCPUs (AMD EPYC)."]}